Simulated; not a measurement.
{"formula": "Rb3Ag2MgBr9", "space_group": "P-3m1", "property": "relaxed structure and formation energy", "method": {"name": "r²SCAN+rVV10", "program": "dft"}, "notes": ["A learned potential took the relaxation's first steps, and DFT finished it. No distortion of lower symmetry was looked for, except any that an order of spins or orbitals brings, so the crystal may be unstable against one.", "The hull is built from a list of measured and predicted phases of these elements, in the same method. Most of those were relaxed by a learned potential and then loosely by DFT, which in a few left the potential's cell as it was.", "In our tests the cohesive energies of 22 transition metals missed by 0.4 eV per atom on average, and a compound carries its elements' errors in proportion.", "The states at the Fermi level are averaged over about 0.1 eV.", "A label such as Rb1 counts that element's sites, in the structure's order.", "The formation energy is relative to bcc Rb, fcc Ag, hcp Mg and solid Br₂.", "Our list of phases has no other structure of this formula, so none was compared."], "caution": "Some of these results are doubtful; see the notes after them.", "structure": {"cell": {"a": 7.524, "c": 9.25}, "sites": [["Rb", "1a", 0, 0, 0], ["Rb", "2d", "1/3", "2/3", 0.3398], ["Ag", "2d", "1/3", "2/3", 0.8353], ["Mg", "1b", 0, 0, 0.5], ["Br", "3e", 0.5, 0, 0], ["Br", "6i", 0.1647, 0.8353, 0.6656]], "relaxed_in": "r²SCAN+rVV10", "before_relaxation": {"source": "a calculated one from the Alexandria database", "space_group": "P-3m1", "cell": {"a": 7.678, "c": 9.439}, "sites": [["Rb", "1a", 0, 0, 0], ["Rb", "2d", "1/3", "2/3", 0.341], ["Ag", "2d", "1/3", "2/3", 0.8348], ["Mg", "1b", 0, 0, 0.5], ["Br", "3e", 0.5, 0, 0], ["Br", "6i", 0.1644, 0.8356, 0.6651]]}}, "values": {"formation_energy_eV_per_atom": -1.275, "energy_above_hull_meV_per_atom": 38, "cohesive_energy_eV_per_atom": 2.87, "band_gap_eV": 0.0, "states_at_fermi_level_per_eV_per_atom": 0.2, "unenhanced_sommerfeld_coefficient_mJ_per_K2_per_mol_of_atoms": 0.48, "density_g_per_cm3": 4.45, "volume_Å3_per_atom": 30.23, "magnetic_order": "none", "dimensions_of_bonding": 3, "is_polar": false, "nearest_neighbours_Å": {"Mg–Br": 2.64, "Ag–Br": 2.65, "Rb–Br": 3.73}, "neighbours": {"Rb1": "12 Br (6 at 3.76 and 6 at 3.77 Å) [RbBr₁₂ cuboctahedron]", "Rb2": "12 Br (3 at 3.73, 6 at 3.76 and 3 at 3.82 Å) [RbBr₁₂ cuboctahedron]", "Ag": "6 Br (3 at 2.65 and 3 at 2.70 Å) [AgBr₆ octahedron]", "Mg": "6 Br at 2.64 Å [MgBr₆ octahedron]", "Br1": "2 Ag at 2.65 Å (180° apart) and 4 Rb (2 at 3.76 and 2 at 3.82 Å)", "Br2": "1 Mg at 2.64 Å, 1 Ag at 2.70 Å and 4 Rb (1 at 3.73, 2 at 3.76 and 1 at 3.77 Å)"}, "lowest_mixture_of_other_formulas": [{"formula": "RbAgBr3", "space_group": "Pm-3m", "share_of_atoms": 0.667, "formation_energy_eV_per_atom": -1.045, "structure_is_by_analogy": true}, {"formula": "RbMgBr3", "space_group": "P6_3/mmc", "share_of_atoms": 0.333, "formation_energy_eV_per_atom": -1.848, "structure_is_by_analogy": true}], "energy_above_that_mixture_meV_per_atom": 38}, "notes_on_the_results": {"notes": ["Through its 6 Br, Ag shares corners with 3 Ag (Ag–Br–Ag 180°) and 3 Mg. Through its 6 Br, Mg shares corners with 6 Ag. That count leaves out Rb.", "No lower state came from starting with parallel or opposed spins.", "Its Fermi level lies about 0.3 eV below a gap of about 2.6 eV, with 2 holes between them for every 15 atoms.", "By the formula's charges, there are holes on its Ag or its anions, which r²SCAN+rVV10 may spread too far. So the real crystal may have moments or a gap, as most other salts with such holes do in our calculations."], "on_the_method": {"known_error": "On compounds with a large volume per atom in our tests, it missed measured formation enthalpies by 0.06 eV per atom and volumes by 1.7% on average. Its competing phases and elements may have used any of our builds. Put on one zero, their energies agreed within 0.13 meV per atom in nine of ten, but about one magnetic run in fifty ended in another state."}}, "run_times": {"relaxation_and_ground_state": ["The learned potential PET-MAD, first guess at the structure, which DFT may not use (15 atoms): 14 s on 4 vCPUs (AMD EPYC).", "r²SCAN+rVV10 single point, 2 runs (15 atoms): 16 s (4×4×4 k-mesh, light settings) and 28 s (18 k-points, spin-polarised) on 4 vCPUs (Intel Xeon).", "r²SCAN+rVV10 single point, 10 runs: from 7 s (15 atoms, 4×4×4 k-mesh, spin-polarised, light settings) to 21 s (30 atoms, 32 k-points, spin-polarised, light settings) on 16 vCPUs (Intel Xeon), summing to 2.3 min.", "r²SCAN+rVV10 relaxation (15 atoms, 100 k-points, 5 steps): 16 s on 16 vCPUs (Intel Xeon).", "r²SCAN+rVV10 single point with band energies (15 atoms, 135 k-points, bands at 84 k-points): 20 s on 16 vCPUs (Intel Xeon).", "Together these used 51 vCPU-minutes."]}}